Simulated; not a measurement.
{"formula": "SrYb(CN2)Cl2", "space_group": "Cm", "property": "Bader charges", "method": {"name": "r²SCAN, with Bader's analysis of the density", "program": "our DFT code", "known_error": "In our tests on over 100 crystals, our DFT code's and VASP's mean charges of an element differed by 0.01 e in the median, and by about 0.3 e at most, in perchlorates, where our DFT code's match a calculation with all the electrons."}, "notes": ["A Bader charge is not an oxidation state: in a salt it's usually smaller, and in an alloy it also counts how the atoms share the space.", "Our own script averages the atoms' charges, and gives any maximum of the density on a bond between two like atoms of a non-metal or metalloid to those atoms.", "The values leave out spin–orbit coupling.", "The remaining notes are on the crystal's structure and ground state.", "r²SCAN binds trivalent Yb too weakly, by about 0.6 eV for each Yb atom beyond its usual error, and divalent YbCl₂ by 0.4, in our tests against measurement.", "r²SCAN puts ytterbium's filled 4f states too high, so the real gap may be much wider than r²SCAN's.", "With spin–orbit coupling a gap in r²SCAN is usually too narrow, so it needn't be nearer the real one than the gap without."], "values": {"mean_charges_e": {"Sr": 1.62, "Yb": 1.64, "C": 1.72, "N": -1.66, "Cl": -0.83}, "mean_basin_volumes_Å3": {"Sr": 18.0, "Yb": 16.4, "C": 6.3, "N": 17.3, "Cl": 30.6}}, "structure": {"cell": {"a": 9.501, "b": 4.101, "c": 7.108, "beta": 98.28}, "sites": [["Sr", "2a", 0, 0, 0], ["Yb", "2a", 0.3675, 0, 0.5423], ["C", "2a", 0.6816, 0, 0.7556], ["N", "2a", 0.5645, 0, 0.8098], ["N", "2a", 0.7986, 0, 0.7005], ["Cl", "2a", 0.0551, 0, 0.4266], ["Cl", "2a", 0.3114, 0, 0.1336]], "relaxed_in": "r²SCAN", "starting_structure": "a calculated one from the Open Quantum Materials Database"}, "ground_state": {"method": "r²SCAN", "program": "our DFT code", "energy_above_hull_meV_per_atom": 24, "magnetic_order": "none"}, "run_times": {"this_property": ["Our DFT code, r²SCAN single point with Bader charges (7 atoms, 288 k-points): 41 s on 4 vCPUs (Intel Xeon)."]}}